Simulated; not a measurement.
{"formula": "Li4BiScO6", "space_group": "C2", "property": "relaxed structure and formation energy", "method": {"name": "r²SCAN", "program": "dft", "known_error": "On oxides and halides in our tests, it missed measured formation enthalpies by 0.07 eV per atom and volumes by 1% on average. Its competing phases and elements may have used any of our builds. Put on one zero, their energies agreed within 0.13 meV per atom in nine of ten, but about one magnetic run in fifty ended in another state."}, "notes": ["A learned potential took the relaxation's first steps, and DFT finished it. No distortion of lower symmetry was looked for, except any that an order of spins or orbitals brings, so the crystal may be unstable against one.", "The values with spin–orbit coupling rest on a further run, with no atom moved. All the others leave it out. In our tests on four compounds of Pb, formation energies lay 0.12 eV per atom below measured enthalpies on average without the coupling, and 0.03 below with it.", "The hull is built from a list of measured and predicted phases of these elements, in the same method. Most of those were relaxed by a learned potential and then loosely by DFT, which in a few left the potential's cell as it was.", "In our tests the cohesive energies of 22 transition metals missed by 0.4 eV per atom on average, and a compound carries its elements' errors in proportion.", "Without spin–orbit coupling, which lowers free atoms of Tl, Pb, Bi and Po, the cohesive energy is too high.", "A label such as Li1 counts that element's sites, in the structure's order.", "Our list of phases has no other structure of this formula, so none was compared.", "The gap in r²SCAN is typically 20 to 30% too narrow, by our tests."], "values": {"formation_energy_eV_per_atom": -2.179, "energy_above_hull_meV_per_atom": 20, "cohesive_energy_eV_per_atom": 4.65, "band_gap_eV": 2.67, "gap_is_direct": false, "least_direct_gap_eV": 2.8, "density_g_per_cm3": 5.12, "volume_Å3_per_atom": 10.21, "magnetic_order": "none", "formation_energy_with_spin_orbit_eV_per_atom": -2.141, "band_gap_with_spin_orbit_eV": 2.7, "least_direct_gap_with_spin_orbit_eV": 2.82, "dimensions_of_bonding": 3, "is_polar": true, "nearest_neighbours_Å": {"Bi–O": 2.1, "Sc–O": 2.11, "Li–O": 2.13}, "neighbours": {"Li1, Li2, Li3 and Li4": "6 O at 2.13 to 2.26 Å [LiO₆ octahedron, angles 85 to 96°]", "Bi": "6 O (4 at 2.10 and 2 at 2.11 Å) [BiO₆ octahedron, angles 86 to 92°]", "Sc": "6 O (2 at 2.11 and 4 at 2.12 Å) [ScO₆ octahedron, angles 85 to 92°]", "O1, O2 and O3": "1 Bi at 2.10 to 2.11 Å, 1 Sc at 2.11 to 2.12 Å and 4 Li at 2.13 to 2.26 Å"}, "shortest_distances_of_other_pairs_Å": {"Li–Li": 2.88, "Li–Bi": 3.05, "Li–Sc": 3.05, "Bi–Sc": 3.08}, "lowest_mixture_of_other_formulas": [{"formula": "Li3BiO4", "space_group": "P4_2/mnm", "share_of_atoms": 0.667, "formation_energy_eV_per_atom": -1.675, "structure_is_from": "the Materials Project"}, {"formula": "LiScO2", "space_group": "I4_1/amd", "share_of_atoms": 0.333, "formation_energy_eV_per_atom": -3.247, "structure_is_from": "the Materials Project"}], "energy_above_that_mixture_meV_per_atom": 20}, "structure": {"cell": {"a": 5.359, "b": 9.245, "c": 5.264, "beta": 110.03}, "sites": [["Li", "2a", 0, 0, 0], ["Li", "2a", 0, 0.3114, 0], ["Li", "2a", 0, 0.6561, 0], ["Li", "2b", 0, 0.1553, 0.5], ["Bi", "2b", 0, 0.4884, 0.5], ["Sc", "2b", 0, 0.8232, 0.5], ["O", "4c", 0.2321, 0.6551, 0.7428], ["O", "4c", 0.2472, 0.8293, 0.2614], ["O", "4c", 0.2456, 0.4832, 0.2638]], "relaxed_in": "r²SCAN", "before_relaxation": {"source": "a calculated one from the Open Quantum Materials Database", "space_group": "C2", "cell": {"a": 5.355, "b": 9.241, "c": 5.246, "beta": 110.14}, "sites": [["Li", "2a", 0, 0, 0], ["Li", "2a", 0, 0.3151, 0], ["Li", "2a", 0, 0.6578, 0], ["Li", "2b", 0, 0.1572, 0.5], ["Bi", "2b", 0, 0.4902, 0.5], ["Sc", "2b", 0, 0.8245, 0.5], ["O", "4c", 0.2361, 0.6577, 0.7455], ["O", "4c", 0.2453, 0.8295, 0.2572], ["O", "4c", 0.2466, 0.4853, 0.2593]]}}, "notes_on_the_results": {"notes": ["Through their 6 O, Li1 to Li3 each share edges with 8 Li, 2 Bi and 2 Sc, and corners with 2 Li (Li–O–Li 176°), 2 Bi and 2 Sc. Through its 6 O, Li4 shares edges with 6 Li, 3 Bi and 3 Sc, and corners with 6 Li (Li–O–Li 176°). Through its 6 O, Bi shares edges with 9 Li and 3 Sc, and corners with 6 Li. Through its 6 O, Sc shares edges with 9 Li and 3 Bi, and corners with 6 Li.", "The formation energy is relative to bcc Li, rhombohedral Bi, hcp Sc (ferromagnetic in r²SCAN, unlike the real metal; the moments lower that metal by about 40 meV per Sc atom) and O₂ molecules.", "No moments survive from a start with parallel spins.", "The band gap is indirect, from the zone-boundary point k = (0, 1, 0) to Γ. The least direct gap lies at Γ. Here k is in the reciprocal axes of the conventional cell."]}, "run_times": {"relaxation_and_ground_state": ["The learned potential PET-MAD, first guess at the structure, which DFT may not use (12 atoms): 11 s on 4 vCPUs (Intel Xeon).", "r²SCAN single point, 3 runs (12 atoms): from 9 s (60 k-points) to 28 s (288 k-points) on 4 vCPUs (Intel Xeon), summing to 61 s.", "r²SCAN relaxation (12 atoms, 80 k-points, 5 steps): 16 s on 4 vCPUs (Intel Xeon).", "r²SCAN single point with band energies (12 atoms, 80 k-points, bands at 150 k-points): 14 s on 16 vCPUs (Intel Xeon).", "r²SCAN single point with band energies (12 atoms, 80 k-points, bands at 10 k-points): 20 s on 4 vCPUs (Intel Xeon).", "r²SCAN+SOC single point with band energies (12 atoms, 60 k-points, bands at 12 k-points): 6 s on 16 vCPUs (AMD EPYC).", "Together these used 13 vCPU-minutes."]}}